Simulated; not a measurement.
{"formula": "Er2O2(CN2)", "space_group": "P-3m1", "property": "elastic stiffness", "method": {"name": "r²SCAN, from the stresses under strains of about 1% with the atoms relaxed, at 0 K", "program": "our DFT code", "known_error": "In our tests of r²SCAN on semiconductors and insulators without moments, the bulk modulus was typically 6% from the measured one (167 crystals), and the shear modulus 4%, mostly too high (57)."}, "notes": ["The constants are the independent ones, in Voigt's notation, with x along a and y in the plane of a and b.", "The first three moduli are a polycrystal's, as Hill's means of Reuss's and Voigt's bounds, and they give the sound speeds and the Debye temperature. The hydrostatic bulk modulus is a single crystal's, in the limit of zero pressure. The minimum conductivity is Cahill's estimate of what vibrations alone would carry in the same solid fully disordered, at high temperature, and isn't the crystal's.", "An elastically stable crystal can still have unstable vibrations.", "With 4f held in the core, any softening from those electrons' order or their response to a strain is left out. In our tests on 19 such crystals of trivalent lanthanides, eight of them elements, the bulk modulus was typically 4% from the measured one.", "The remaining notes are on the crystal's structure and ground state.", "Er is calculated as trivalent, with its 4f electrons held in the core, so their moment and levels are left out. Its PAW file is pslibrary's, regenerated with an added f projector that was set by agreement with VASP.", "The gap in r²SCAN is usually too narrow, but the 4f levels that are left out, above all Pr's and Tb's, can really lie inside a wide gap, and make the real one narrower still."], "caution": "Some of these results are doubtful; see the notes after them.", "values": {"bulk_modulus_GPa": 140, "shear_modulus_GPa": 29.2, "young_modulus_GPa": 82.0, "poisson_ratio": 0.4, "elastically_stable": true, "elastic_constants_GPa": {"C11": 206, "C12": 102, "C13": 95.4, "C33": 268, "C44": 9.4, "C14": -3.6}, "density_g_per_cm3": 7.19, "hydrostatic_bulk_modulus_GPa": 139, "bulk_modulus_bounds_GPa": [139, 141], "shear_modulus_bounds_GPa": [18.4, 40.1], "universal_anisotropy_index": 5.9, "bulk_over_shear_modulus": 4.79, "young_moduli_along_x_y_z_GPa": [143, 143, 209], "linear_compressibilities_along_x_y_z_per_TPa": [2.68, 2.68, 1.82], "longitudinal_sound_speed_km_per_s": 4.99, "transverse_sound_speed_km_per_s": 2.02, "mean_sound_speed_km_per_s": 2.28, "debye_temperature_K": 286, "minimum_lattice_thermal_conductivity_W_per_m_K": 0.89}, "structure": {"cell": {"a": 3.656, "c": 8.11}, "sites": [["Er", "2d", "1/3", "2/3", 0.3237], ["C", "1a", 0, 0, 0], ["O", "2d", "1/3", "2/3", 0.6025], ["N", "2c", 0, 0, 0.1512]], "relaxed_in": "r²SCAN", "starting_structure": "a calculated one from the Materials Project"}, "ground_state": {"method": "r²SCAN", "program": "our DFT code", "energy_above_hull_meV_per_atom": 0, "magnetic_order_without_4f_moments": "none"}, "notes_on_the_results": {"notes": ["The crystal is so anisotropic that its polycrystal's shear modulus, and what follows from that, is only a rough guide.", "The remaining notes are on the crystal's structure and ground state.", "An estimate puts this formula's other structure higher. It rests on a stored DFT result in VASP's r²SCAN, shifted by a fit to the scale of our DFT code's r²SCAN. Only the shift depends on a structure that a learned potential relaxed."]}, "run_times": {"this_property": ["Our DFT code, r²SCAN relaxation in a fixed cell for the elastic constants, 4 runs (7 atoms, 243 k-points): from 8 s (4 steps) to 9 s (5 steps) on 16 vCPUs (AMD EPYC), summing to 34 s.", "Our DFT code, r²SCAN relaxation in a fixed cell for the elastic constants (7 atoms, 243 k-points, 4 steps): 11 s on 4 vCPUs (AMD EPYC).", "Together these used 9.8 vCPU-minutes."]}}